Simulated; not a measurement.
{"material": "amorphous Hf₄₅Si₃₄Al₁₁Y₁₀ oxide", "nominal_atomic_percent": {"Al": 3.8, "Hf": 15.54, "O": 65.46, "Si": 11.74, "Y": 3.45}, "how_its_cells_were_made": "The learned potential PET-MAD-S 1.6 cooled 6 melts of about 101 atoms (starting temperature 4000 to 4500 K) at 89 to 99 K/ps, with its pressure corrected to DFT's, to 45% of their starting temperature, and then to 300 K in a few ps. VASP, in r²SCAN+rVV10 without spin, then relaxed each glass's atoms and volume at 0 K. Springs kept the hot anions from pairing. So fast a quench leaves more disorder than a real glass has, and the composition may really crystallise or unmix.", "cell": "Number 1 of 6. One cell's values scatter about the glass's.", "atoms_in_the_cell": {"Al": 4, "Hf": 16, "O": 68, "Si": 12, "Y": 4}, "structure": {"method": "A learned potential's quench, last relaxed in r²SCAN+rVV10 by our DFT code.", "cubic_cell_side_angstrom": 10.823, "positions_angstrom": {"Al": [[2.8, 1.78, 8.36], [6.74, 8.05, 5.47], [8.47, 4.71, 3.8], [6.58, 1.22, 0.86]], "Hf": [[5.5, 10.31, 3.14], [6.66, 6.66, 8.41], [0.51, 7.65, 0.09], [0.77, 3.31, 5.57], [0.01, 3.24, 8.52], [2.05, 4.56, 10.68], [5.34, 5.66, 0.43], [4.21, 9.35, 6.67], [8.61, 1.24, 3.87], [1.32, 7.91, 4.55], [9.58, 8.76, 8.04], [1.43, 6.52, 7.78], [3.91, 2.03, 5.5], [3.5, 8.09, 9.72], [3.06, 0.15, 0.73], [8.13, 4.15, 7.1]], "O": [[10.27, 7.3, 4.1], [10.46, 8.83, 1.51], [9.74, 0.34, 2.48], [2.21, 1.77, 4.55], [8.88, 3.07, 3.43], [7.16, 9.07, 2.63], [5.73, 7.59, 6.85], [2.0, 3.12, 9.38], [9.46, 10.03, 9.85], [10.74, 7.33, 6.55], [0.89, 4.7, 7.13], [8.03, 0.41, 5.58], [3.11, 0.71, 9.7], [5.63, 2.82, 1.03], [2.22, 6.44, 9.8], [8.44, 8.1, 6.1], [3.61, 4.51, 1.33], [5.04, 7.9, 3.12], [5.02, 0.27, 1.24], [8.19, 1.51, 0.09], [3.41, 0.5, 6.83], [8.46, 6.08, 7.89], [8.5, 0.87, 8.24], [10.63, 1.62, 4.67], [4.95, 0.91, 4.38], [10.5, 10.04, 7.07], [10.55, 1.64, 9.7], [2.9, 8.05, 7.79], [2.16, 9.05, 0.06], [1.22, 0.18, 1.63], [6.97, 2.48, 6.78], [8.84, 3.67, 8.88], [0.64, 4.36, 3.72], [3.03, 2.04, 1.72], [0.2, 4.95, 9.71], [6.69, 10.45, 10.4], [9.38, 7.23, 10.65], [4.63, 3.41, 3.47], [2.22, 6.48, 5.7], [6.04, 4.78, 7.69], [4.15, 2.82, 7.64], [4.24, 4.5, 9.77], [6.9, 4.31, 4.57], [7.03, 0.84, 2.61], [2.86, 3.91, 5.47], [7.42, 8.64, 8.78], [7.23, 6.99, 4.1], [6.93, 5.3, 10.14], [0.88, 6.09, 1.36], [6.83, 7.2, 1.09], [1.36, 2.03, 7.18], [3.59, 5.41, 7.44], [0.34, 7.89, 8.9], [5.61, 9.36, 5.12], [0.64, 9.75, 3.87], [9.06, 5.42, 5.37], [2.58, 9.2, 5.51], [5.87, 5.54, 2.49], [0.56, 3.69, 1.26], [9.35, 5.28, 2.28], [4.78, 9.44, 8.81], [6.3, 10.77, 7.54], [3.51, 9.63, 2.41], [9.82, 3.17, 6.62], [2.4, 7.33, 3.07], [5.14, 6.98, 9.68], [4.67, 5.65, 4.89], [3.94, 7.3, 0.91]], "Si": [[5.54, 4.74, 3.86], [0.14, 4.95, 2.27], [3.63, 8.02, 2.32], [0.11, 10.09, 2.38], [6.57, 7.47, 2.68], [4.56, 4.3, 8.21], [6.33, 9.9, 8.94], [3.38, 5.38, 5.81], [9.15, 0.85, 9.75], [4.27, 3.1, 1.86], [9.51, 6.99, 5.49], [7.49, 0.98, 6.99]], "Y": [[8.97, 5.07, 10.62], [8.23, 8.95, 0.6], [1.14, 0.14, 5.84], [0.89, 2.05, 2.7]]}}, "density": {"method": "The volume that VASP's r²SCAN+rVV10 gave after the learned potential's quench.", "known_error": "It was 4% from the measured density (root mean square) in 45 oxide glasses and dense films.", "g_per_cm3": 6.21}, "thermal_conductivity": {"method": "Calculated by the harmonic theory of Allen and Feldman, in r²SCAN+rVV10 without spin, by our plane-wave PAW DFT code. That relaxed the cell's atoms again at its volume, to 0.003 eV/Å, and found its force constants by perturbation theory, at 500 eV and Γ. They were interpolated to 4×4×4 wavevectors, with the long-ranged forces of the Born charges. A mode's diffusivity sums its couplings to the others by the heat flux, and we gave that sum's delta function a Gaussian's standard deviation of 1.2 meV, which is four spacings of the lower half of the modes. The modes have Bose–Einstein statistics, and the structure is frozen at every temperature. Anharmonicity, the long free paths of sound waves, any electrons' heat and a film's interfaces are left out.", "known_error": "It usually reads low, and it failed its check on films. For about 55 bulk oxide glasses at room temperature, it gave a median 0.8 of the measured value, and 0.65 to 1.1 for eight in ten. About a quarter of those were measured as diffusivities, which we multiplied by our own heat capacities. For 19 oxide and nitride films the median was 0.8 too, but that range was 0.5 to 1.6, and it predicted the changes between one laboratory's films no better than assuming none. In–Zn and In–Ga–Zn oxides read 0.45 to 0.75, and no oxide of Hf or Zr could be checked. Other temperatures are nearly unchecked, and the cold values can be much lower still, as Si₃N₄'s was at 100 K.", "at_300_k_w_per_m_k": 0.743, "along_x_y_and_z_at_300_k_w_per_m_k": [0.78, 0.703, 0.744], "by_temperature_w_per_m_k": {"100 K": 0.365, "150 K": 0.506, "200 K": 0.609, "250 K": 0.686, "300 K": 0.743, "400 K": 0.817, "500 K": 0.861, "600 K": 0.888}}, "dielectric_response": {"method": "Perturbation theory in r²SCAN+rVV10 by our DFT code, on a shifted 2×2×2 mesh, with the ions' part from the harmonic modes at Γ. One soft mode can dominate that part in a cell.", "known_error": "These weren't themselves checked against measurements. In 356 oxide cells both constants were a median 2% above those of a method in VASP, whose static constant erred by about 25% against measured oxides. That one was 1.6 to 1.8 times too high for five of nine films with much La or Zr, and only 0.4 to 0.6 of the four highest measured constants, those of Nb₂O₅, SrTa₂O₆, LaLuO₃ and a bismuth borate.", "electronic_dielectric_constant": 3.52, "static_dielectric_constant": 13.1, "mean_born_charges_e": {"Al": 3.09, "Hf": 4.75, "O": -2.13, "Si": 3.44, "Y": 3.78}}, "run_times": ["r²SCAN+rVV10 relaxation, perturbation theory with a field and Allen–Feldman sums in our DFT code (104 atoms): 614 s on 16 vCPUs (AMD EPYC)."]}